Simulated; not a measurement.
{"formula": "V3Mn", "space_group": "Pm-3n", "property": "plasma frequency and Fermi velocity", "method": {"name": "r²SCAN", "program": "The DFT code and BoltzTraP2 26.3.1", "known_error": "In our tests on 28 metals, its plasma frequencies missed the measured ones by 13% in the median and were mostly too high, most of all in the magnets Fe and FeSn, at 1.7 and 2.6 times the measured."}, "notes": ["BoltzTraP2 interpolated the bands from 85 irreducible k-points. The sums over the Fermi surface are at 300 K, without spin–orbit coupling. The plasma frequency is Drude's, unscreened. All electrons are taken to have one mean free path λ, which isn't calculated. Correlations that make electrons heavier are left out.", "These are the figures of the magnetic order that is given, and can change much with that order.", "The remaining notes are on the crystal's structure and ground state.", "r²SCAN can give a metal moments that are too large, or that the real one lacks, and can choose the wrong order."], "values": {"plasma_frequency_eV": 3.45, "rms_fermi_velocity_1e5_m_per_s": 2.23, "resistivity_times_mean_free_path_1e-16_ohm_m2": 11.2, "spin_polarisation_of_current_percent": 30}, "structure": {"cell": {"a": 4.709}, "sites": [["V", "6c", 0.25, 0, 0.5], ["Mn", "2a", 0, 0, 0]], "relaxed_in": "r²SCAN", "starting_structure": "a calculated one from the Alexandria database"}, "ground_state": {"method": "r²SCAN", "program": "dft", "energy_above_hull_meV_per_atom": 56, "magnetic_order": "ferrimagnetic"}, "notes_on_the_results": {"notes": ["The mean plasma frequency is 2.78 eV for the majority spin and 2.05 eV for the minority spin, which add in squares. In these sums the two spins have 0.36 and 0.84 states per eV and atom, with root-mean-square velocities of 3.27 and 1.58 × 10⁵ m/s. With one relaxation time, the current's spin polarisation is 30%, in favour of the majority spin.", "The remaining notes are on the crystal's structure and ground state.", "Another structure of this formula, one from Alexandria in space group Immm, lies 39 meV per atom below the crystal."]}, "run_times": {"this_property": ["r²SCAN single point with band energies, 4 runs (8 atoms, 864 k-points, spin-polarised): from 25 s (bands at 40 k-points) to 34 s (bands at 85 k-points) on 4 vCPUs (Intel Xeon), summing to 2.0 min.", "r²SCAN single point with band energies (8 atoms, 864 k-points, bands at 320 k-points, spin-polarised): 14 s on 16 vCPUs (Intel Xeon).", "BoltzTraP2, band interpolation and Boltzmann transport, 2 runs (8 atoms): 6 s (13 bands, 40 irreducible k-points) and 6 s (15 bands, 85 irreducible k-points) on 4 vCPUs (AMD EPYC).", "Together these used 12 vCPU-minutes."]}}